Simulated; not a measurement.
{"formula": "ScCo4B", "space_group": "P6/mmm", "property": "Bader charges", "method": {"name": "r²SCAN, with Bader's analysis of the density", "program": "our DFT code", "known_error": "In our tests on over 100 crystals, our DFT code's and VASP's mean charges of an element differed by 0.01 e in the median, and by about 0.3 e at most, in perchlorates, where our DFT code's match a calculation with all the electrons."}, "notes": ["Sites are numbered by element in the order of the structure's list, and are given only where an element's atoms differ by 0.05 e or more.", "A range is over the atoms of one site, which the magnetic order or its distortion makes unlike.", "A Bader charge is not an oxidation state: in a salt it's usually smaller, and in an alloy it also counts how the atoms share the space.", "Our own script averages the atoms' charges, and gives any maximum of the density on a bond between two like atoms of a non-metal or metalloid to those atoms.", "Electrons between the atoms, as in an electride, count as an atom's unless the density has a maximum there.", "The remaining notes are on the crystal's structure and ground state.", "r²SCAN puts the magnetic metals Cr, Fe and Co too low in energy beside many of their compounds, so one that has been made can seem unstable, most of all where that element is among its competing phases.", "r²SCAN can give a metal moments that are too large, or that the real one lacks, and can choose the wrong order."], "caution": "The crystal's structure or ground state is in some doubt; see the notes after the results.", "values": {"mean_charges_e": {"Sc": 1.63, "Co": -0.28, "B": -0.5}, "charges_of_unlike_sites_e": {"B": {"from": -0.53, "to": -0.47}}, "mean_basin_volumes_Å3": {"Sc": 10.6, "Co": 12.7, "B": 8.2}}, "structure": {"cell": {"a": 4.87, "c": 6.779}, "sites": [["Sc", "1a", 0, 0, 0], ["Sc", "1b", 0, 0, 0.5], ["Co", "2c", "1/3", "2/3", 0], ["Co", "6i", 0.5, 0, 0.2845], ["B", "2d", "1/3", "2/3", 0.5]], "relaxed_in": "r²SCAN", "starting_structure": "a calculated one from the Alexandria database"}, "ground_state": {"method": "r²SCAN", "program": "our DFT code", "energy_above_hull_meV_per_atom": 82, "magnetic_order": "antiferromagnetic", "kind_of_order_is_decided_in_this_method": false}, "notes_on_the_results": {"notes": ["The remaining notes are on the crystal's structure and ground state.", "The magnetic order is undecided, since the lowest states are too close to rank with confidence.", "In its magnetic order, a distortion shifts atoms by up to 0.06 Å, which is averaged out in the structure that is given."]}, "run_times": {"this_property": ["Our DFT code, r²SCAN single point with Bader charges (48 atoms, 200 k-points, spin-polarised): 2.4 min on 16 vCPUs (AMD EPYC)."]}}